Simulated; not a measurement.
{"material": "amorphous SiO₂/largely crystalline HfO₂ with an oxide layer of 75% P and 25% Ti", "family": "dipole layers between amorphous silica and largely crystalline hafnia", "design": {"dopant": "P", "codopant": "Ti", "share": 25}, "added_cations_1e14_per_cm2": {"P": 5.44, "Ti": 1.81}, "method": "Learned potentials made this structure. NEP89 quenched the two films, and PET-MAD relaxed them, and then, with every mass set to 25 u, melted the middle of the stack at 5000 K, held it at 3200 K for 4.5 ps, cooled it to 1400 K in 9 ps and then to 100 K, and relaxed it. r²SCAN at 500 eV (PAW, Γ point, dipole correction) then relaxed it for up to 12 steps, towards 0.12 eV/Å. Atoms tagged 0 stayed where the potentials put them, and those tagged 2 moved as one body. The undoped stacks' and crystalline oxides' values were calculated beforehand in the DFT code, with the same PAW files. A threshold shift is the vacuum step of a blank, which is the same stack with a layer of HfO₂, less this stack's. Each film's order is measured by the strongest Bragg peak of its outermost 12 cations, which is 1 in a perfect crystal. With only that many atoms, even a glass has a sizeable peak by chance. They are mostly atoms that are held during the melt, so either film can be less ordered nearer the layer. A cell counts only if a chain of bonds to oxygen joins the silica to the hafnia. By our own rule, a bond is within 1.25 times the sum of two covalent radii, or 3.1 Å for Ag, Cd, Hg, Tl, Pb, Bi and Po. This test wasn't applied to the blank's cells, or to those of the check against measurements. In trials with P alone, no chain of bonds joined the silica to the hafnia in 3 of 16 cells. The shift of such a cell is that of two separate faces with the oxide between them, and not of a bonded gate stack.", "check_against_measurements": "This method missed its check: for six elements, differences between mean shifts were 0.32 V off, where 0.25 was allowed and predicting no change gives 0.44. That supports a large change's direction, and not its size. The other quantities are unchecked. No measured shift was compared for P. Measured with Ti alone, in other stacks: about +0.25 V for 1 nm of its oxide (Maeng et al., Applied Physics Letters 96, 082905, 2010).", "limits": "There is no silicon channel, gate metal or fixed charge, and the layer was put at the interface by hand. The potentials have no explicit long-range electrostatics. PET-MAD's energies favour large dipoles more than r²SCAN's do, so it probably exaggerates differences between layers. The slab's free faces can set its gap. The melt's height is fixed by an assumed volume for each oxide, which the added thickness mostly repeats.", "zero_of_the_shifts": "The blank only adds HfO₂ to HfO₂, which should shift nothing, yet its vacuum step lies 0.26 ± 0.05 V from that of the stack with no layer, for an unknown cause. So the zero of these shifts is unsure by about that much, and those from the blank were mostly more negative than the measured ones.", "threshold_shift_of_all_cells_V": {"mean": -0.419, "standard_error": 0.09, "cells": 112, "mean_from_the_stack_with_no_layer": -0.178}, "r2SCAN": {"vacuum_step_hafnia_less_silica_eV": 0.157, "slab_gap_eV": 1.656, "highest_filled_state_shares": {"Si": 0.0, "O": 0.93, "Hf": 0.07, "P": 0.0, "Ti": 0.0}, "lowest_empty_state_shares": {"Si": 0.01, "O": 0.2, "Hf": 0.0, "P": 0.01, "Ti": 0.77}, "threshold_shift_V": -1.637, "largest_force_left_eV_per_angstrom": 0.197, "dopants": {"P": {"effective_coordination_number": 3.87, "oxygen_bond_angstrom": 1.534, "share_of_its_oxygens_on_Si": 0.14, "share_of_its_oxygens_on_Hf": 0.55}, "Ti": {"effective_coordination_number": 4.55, "oxygen_bond_angstrom": 1.897, "share_of_its_oxygens_on_Si": 0.5, "share_of_its_oxygens_on_Hf": 0.3}}, "strongest_Bragg_peak_of_the_outermost": {"Hf": 1.0, "Si": 0.63}, "fewest_bonds_to_cut_to_part_the_films": 6, "Si_O_Si_bridges": 43, "oxygens_on_one_Si": 10, "O_O_bonds": 0}, "structure_from_the_learned_potentials": {"cell_angstrom": [10.5, 10.5, 30.0], "elements": "Si O Si O O O O O O Si O O Si O O O Si O O O Si O O O Si O O O O O Si O Si Si Si Si Si Si O O O O O Si Si O O O Si O O Si O Si Si O O Si O Si O O O O Si O O O O O Si O O Hf O O O O O O O O Hf Hf O Hf O O Hf O O O O O O O O O Hf Hf Hf Hf Hf Hf Hf O Hf O O O O O Hf Hf Hf Hf O O O Hf O O O Hf O O O Hf O O O O O Hf Hf O O O O Hf O Hf O O P Ti P O O P P O O O O O O O O Ti O O O O O O P O P O O", "tags": "001010011000010001111111000001010000111000110110110101100110010001101110211221221112112121212112221212111221111211212211222211222212122112121221111111111111111111111111111", "positions_angstrom": [[4.132, 8.754, 5.946], [2.688, 8.373, 5.244], [8.916, 9.412, 14.424], [7.721, 10.191, 6.307], [7.523, 0.798, 11.23], [3.812, 10.216, 6.554], [1.936, 1.716, 6.064], [5.822, 1.823, 12.936], [5.158, 0.013, 14.754], [5.612, 3.394, 6.658], [0.353, 2.418, 8.154], [10.269, 0.332, 6.66], [8.254, 7.881, 8.481], [9.322, 2.602, 10.373], [8.756, 3.938, 7.916], [3.432, 5.638, 8.364], [9.342, 2.672, 8.748], [2.233, 10.258, 10.116], [0.336, 6.25, 12.518], [7.032, 5.246, 9.914], [1.497, 6.862, 11.592], [6.232, 2.962, 10.7], [1.986, 6.02, 17.802], [1.392, 6.382, 10.029], [0.407, 1.832, 6.616], [3.043, 1.366, 8.334], [9.001, 9.326, 8.464], [4.945, 4.82, 6.235], [0.233, 7.231, 5.566], [8.205, 6.216, 12.251], [9.237, 6.753, 6.004], [3.724, 7.54, 9.907], [8.638, 3.799, 6.29], [2.546, 6.866, 8.989], [3.883, 5.871, 6.809], [1.753, 7.31, 6.091], [9.429, 6.765, 13.189], [4.792, 1.432, 14.124], [4.802, 0.806, 10.495], [9.83, 2.774, 5.789], [2.514, 5.866, 5.914], [5.71, 3.415, 8.262], [10.052, 0.067, 10.792], [1.006, 9.97, 11.147], [7.04, 8.724, 6.088], [10.267, 3.315, 15.211], [1.16, 8.454, 11.572], [8.46, 1.379, 8.27], [5.826, 4.166, 9.745], [9.538, 1.641, 12.894], [4.424, 7.41, 6.834], [7.256, 6.479, 10.967], [5.634, 8.903, 5.284], [4.304, 6.463, 11.023], [9.082, 1.29, 11.363], [9.16, 6.843, 7.627], [8.917, 5.226, 5.576], [3.281, 0.983, 9.893], [7.996, 7.57, 10.032], [3.354, 1.25, 6.765], [6.888, 8.104, 7.61], [5.775, 6.956, 11.514], [7.098, 3.296, 5.993], [4.581, 2.198, 6.254], [8.854, 0.055, 7.42], [1.374, 0.4, 12.48], [4.344, 2.388, 15.304], [1.863, 7.658, 7.711], [4.555, 4.93, 10.466], [3.03, 6.477, 12.085], [6.069, 1.524, 11.352], [8.114, 7.74, 5.341], [9.159, 1.472, 24.702], [3.538, 10.427, 19.813], [8.3, 5.068, 21.132], [6.35, 1.469, 24.752], [9.16, 4.974, 24.699], [8.116, 2.125, 18.516], [1.42, 3.22, 22.94], [3.915, 8.47, 24.703], [8.274, 8.634, 15.762], [10.322, 8.634, 20.405], [6.648, 10.253, 20.68], [10.454, 10.219, 24.328], [5.229, 4.854, 20.838], [4.21, 3.221, 20.652], [3.91, 1.477, 24.698], [2.543, 4.388, 21.134], [7.787, 1.471, 23.229], [2.404, 1.191, 21.012], [3.951, 6.72, 22.743], [5.043, 9.023, 20.33], [9.166, 8.472, 24.702], [10.192, 10.334, 14.9], [9.938, 1.427, 20.553], [3.907, 4.974, 24.703], [6.349, 4.97, 24.753], [3.945, 3.227, 22.743], [3.13, 2.421, 16.944], [5.204, 6.721, 24.328], [9.112, 6.935, 16.622], [2.539, 4.972, 23.227], [8.707, 3.124, 20.298], [9.128, 6.933, 20.663], [4.806, 6.792, 20.618], [6.67, 3.221, 22.939], [10.457, 6.721, 24.324], [1.568, 2.687, 13.283], [9.37, 6.331, 14.724], [5.028, 1.223, 20.345], [3.55, 0.826, 17.946], [9.196, 3.22, 22.745], [1.6, 4.621, 19.431], [1.535, 7.872, 19.357], [7.787, 4.971, 23.228], [0.557, 10.49, 20.877], [9.199, 10.219, 22.744], [1.1, 4.971, 24.75], [0.215, 8.169, 17.272], [0.842, 10.083, 16.923], [1.1, 1.47, 24.756], [6.356, 8.472, 24.754], [6.673, 10.22, 22.936], [5.199, 3.221, 24.326], [7.517, 1.52, 21.181], [7.233, 6.066, 16.818], [6.675, 6.722, 22.942], [5.207, 10.219, 24.327], [1.423, 10.221, 22.94], [3.95, 10.218, 22.745], [2.384, 8.913, 20.918], [9.2, 6.722, 22.742], [1.379, 10.119, 18.895], [2.542, 8.472, 23.228], [2.536, 1.471, 23.229], [0.438, 6.28, 19.948], [3.27, 3.362, 18.862], [1.426, 6.723, 22.934], [3.054, 6.582, 19.955], [10.45, 3.22, 24.329], [3.515, 1.095, 13.138], [7.792, 8.471, 23.23], [1.107, 8.469, 24.751], [7.684, 8.441, 21.151], [0.421, 4.231, 16.254], [6.538, 9.816, 15.632], [8.163, 0.737, 17.969], [1.259, 3.448, 17.265], [9.938, 5.077, 16.994], [2.71, 5.676, 16.514], [3.639, 8.465, 16.663], [7.316, 4.442, 18.821], [3.692, 4.564, 16.534], [5.924, 6.6, 18.918], [10.43, 3.732, 19.659], [9.561, 0.39, 17.455], [2.626, 9.348, 15.958], [7.565, 10.217, 14.102], [9.364, 8.414, 13.232], [0.238, 1.681, 14.386], [7.668, 10.162, 18.951], [2.622, 2.105, 11.013], [1.499, 5.216, 15.517], [3.312, 8.444, 18.149], [5.131, 8.663, 16.441], [7.144, 0.612, 16.766], [2.293, 1.66, 12.463], [3.357, 6.992, 15.983], [7.128, 5.841, 18.345], [1.505, 1.343, 15.799], [8.416, 6.759, 18.725]]}, "structure_after_r2SCAN": {"cell_angstrom": [10.5, 10.5, 30.0], "elements": "Si O Si O O O O O O Si O O Si O O O Si O O O Si O O O Si O O O O O Si O Si Si Si Si Si Si O O O O O Si Si O O O Si O O Si O Si Si O O Si O Si O O O O Si O O O O O Si O O Hf O O O O O O O O Hf Hf O Hf O O Hf O O O O O O O O O Hf Hf Hf Hf Hf Hf Hf O Hf O O O O O Hf Hf Hf Hf O O O Hf O O O Hf O O O Hf O O O O O Hf Hf O O O O Hf O Hf O O P Ti P O O P P O O O O O O O O Ti O O O O O O P O P O O", "tags": "001010011000010001111111000001010000111000110110110101100110010001101110211221221112112121212112221212111221111211212211222211222212122112121221111111111111111111111111111", "positions_angstrom": [[4.132, 8.754, 5.946], [2.688, 8.373, 5.244], [8.637, 9.101, 14.164], [7.721, 10.191, 6.307], [7.439, 0.696, 10.966], [3.812, 10.216, 6.554], [1.936, 1.716, 6.064], [5.86, 1.633, 12.893], [4.792, -0.317, 14.222], [5.612, 3.394, 6.658], [0.353, 2.418, 8.154], [10.269, 0.332, 6.66], [8.254, 7.881, 8.481], [9.306, 2.542, 10.356], [8.756, 3.938, 7.916], [3.432, 5.638, 8.364], [9.342, 2.672, 8.748], [2.23, 10.184, 10.1], [0.345, 6.099, 12.44], [6.948, 5.241, 9.767], [1.498, 6.817, 11.6], [6.197, 2.945, 10.724], [1.688, 5.618, 17.419], [1.392, 6.395, 10.016], [0.407, 1.832, 6.616], [3.043, 1.366, 8.334], [9.001, 9.326, 8.464], [4.945, 4.82, 6.235], [0.233, 7.231, 5.566], [8.218, 5.901, 12.032], [9.237, 6.753, 6.004], [3.737, 7.513, 9.908], [8.638, 3.799, 6.29], [2.546, 6.866, 8.989], [3.883, 5.871, 6.809], [1.753, 7.31, 6.091], [9.369, 6.489, 13.023], [4.721, 1.273, 13.996], [4.706, 0.821, 10.494], [9.83, 2.774, 5.789], [2.514, 5.866, 5.914], [5.71, 3.415, 8.262], [10.087, -0.01, 10.73], [1.031, 9.916, 11.169], [7.04, 8.724, 6.088], [9.834, 2.918, 15.059], [1.172, 8.411, 11.643], [8.46, 1.379, 8.27], [5.778, 4.126, 9.746], [9.283, 1.39, 12.764], [4.424, 7.41, 6.834], [7.228, 6.396, 10.876], [5.634, 8.903, 5.284], [4.298, 6.422, 11.029], [8.993, 1.15, 11.21], [9.16, 6.843, 7.627], [8.917, 5.226, 5.576], [3.2, 0.969, 9.888], [7.972, 7.547, 10.016], [3.354, 1.25, 6.765], [6.888, 8.104, 7.61], [5.785, 6.891, 11.496], [7.098, 3.296, 5.993], [4.581, 2.198, 6.254], [8.854, 0.055, 7.42], [1.458, 0.362, 12.487], [4.456, 1.948, 15.397], [1.863, 7.658, 7.711], [4.511, 4.885, 10.474], [3.03, 6.44, 12.082], [6.037, 1.46, 11.294], [8.114, 7.74, 5.341], [8.787, 0.986, 24.302], [3.142, 9.983, 19.51], [7.935, 4.569, 20.716], [5.978, 0.983, 24.352], [8.788, 4.488, 24.3], [7.74, 1.691, 18.122], [1.048, 2.734, 22.541], [3.543, 7.984, 24.303], [7.963, 8.291, 15.447], [9.939, 8.139, 20.028], [6.284, 9.773, 20.28], [10.082, 9.733, 23.929], [4.916, 4.448, 20.483], [3.928, 2.81, 20.297], [3.538, 0.991, 24.298], [2.217, 3.918, 20.743], [7.415, 0.985, 22.829], [1.999, 0.714, 20.663], [3.579, 6.234, 22.343], [4.66, 8.561, 19.942], [8.794, 7.986, 24.303], [9.879, 10.061, 14.647], [9.563, 0.924, 20.144], [3.535, 4.488, 24.304], [5.977, 4.484, 24.354], [3.573, 2.741, 22.343], [2.892, 2.046, 16.681], [4.832, 6.235, 23.929], [8.773, 6.606, 16.357], [2.166, 4.486, 22.827], [8.389, 2.623, 19.928], [8.756, 6.435, 20.271], [4.425, 6.367, 20.214], [6.298, 2.735, 22.54], [10.085, 6.235, 23.925], [1.145, 2.691, 13.062], [9.187, 5.988, 14.511], [4.651, 0.769, 19.972], [3.058, 0.369, 17.618], [8.824, 2.734, 22.346], [1.263, 4.186, 19.061], [1.162, 7.416, 18.959], [7.415, 4.485, 22.829], [0.147, 9.981, 20.548], [8.827, 9.733, 22.345], [0.728, 4.485, 24.35], [-0.085, 7.817, 16.952], [0.585, 9.729, 16.65], [0.728, 0.984, 24.356], [5.984, 7.986, 24.355], [6.301, 9.734, 22.537], [4.827, 2.735, 23.927], [7.147, 1.033, 20.777], [6.877, 5.746, 16.389], [6.303, 6.236, 22.542], [4.835, 9.733, 23.927], [1.051, 9.735, 22.541], [3.578, 9.732, 22.346], [2.009, 8.432, 20.556], [8.828, 6.236, 22.343], [1.011, 9.658, 18.601], [2.17, 7.986, 22.829], [2.164, 0.985, 22.83], [0.047, 5.814, 19.491], [3.027, 2.983, 18.489], [1.054, 6.237, 22.535], [2.668, 6.126, 19.578], [10.078, 2.734, 23.929], [3.429, 1.702, 13.063], [7.419, 7.985, 22.83], [0.734, 7.983, 24.352], [7.3, 7.959, 20.744], [0.049, 3.864, 16.03], [6.14, 9.426, 15.175], [7.811, 0.304, 17.566], [0.948, 3.084, 16.994], [9.608, 4.738, 16.793], [2.334, 5.279, 16.097], [3.231, 8.057, 16.19], [6.867, 4.041, 18.332], [3.329, 4.183, 16.041], [5.469, 6.188, 18.457], [10.118, 3.256, 19.342], [9.235, -0.019, 17.116], [2.236, 8.973, 15.498], [7.255, 9.789, 13.703], [9.218, 8.118, 13.023], [-0.023, 1.384, 14.201], [7.269, 9.722, 18.514], [2.406, 2.099, 10.873], [1.077, 4.795, 15.186], [2.917, 8.008, 17.675], [4.719, 8.263, 15.922], [6.825, 0.177, 16.32], [2.111, 1.797, 12.373], [2.91, 6.603, 15.494], [6.691, 5.448, 17.898], [1.292, 1.05, 15.478], [7.969, 6.36, 18.366]]}, "notes_on_the_results": {"note": "This is one small cell. Its step scatters from cell to cell by 0.6 to 1.2 V, depending on the layer, so only the mean of many is a prediction. A state's shares are as the DFT code divides it among the atoms, and another division would give other shares. In 32 of the 112 cells in the mean, cutting 3 bonds or fewer would part the two films. The other 80 have a mean shift of −0.44 ± 0.11 V."}, "run_times": ["melt and quench of 2 cells with the learned potential PET-MAD, 64 runs (171 atoms): 2,286 to 6,537 s each on 4 vCPUs (AMD EPYC, Intel Xeon).", "r²SCAN relaxation, 127 runs (171 atoms): 95 to 1,172 s each on 16 vCPUs (AMD EPYC, Intel Xeon).", "HSE06 single point, 3 runs (171 atoms): 509 to 821 s each on 16 vCPUs (AMD EPYC, Intel Xeon)."]}